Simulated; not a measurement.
{"formula": "GdSeCl", "space_group": "Pmmn", "property": "orbital make-up of the electronic states", "method": {"name": "r²SCAN+rVV10, with Löwdin's projections of the states", "program": "our DFT code", "known_error": "In our tests on 61 crystals, our DFT code and VASP agreed within 0.05 eV on a centre and 1 point on a share nine times in ten, but another choice of orbitals often changes a share by 10 to 60% of itself, and typically moves a centre by 0.1 eV, or by 0.3 for an early metal's d and 0.7 for a metal's p."}, "notes": ["Our DFT code projects the states on free atoms' orbitals, made orthogonal by Löwdin's method, and our own script averages over energy, so counts and shares are approximate.", "A shell's centre is the mean energy of the middle 80% of its filled states, over all its element's atoms, and its marks are the means around their 10% and 90% points. Its count includes its share of the bonds, so a formally empty shell has one too.", "r²SCAN puts Gd's filled 4f states about 3 eV too high, and its empty ones too low.", "Energies are from the valence-band top, and states are counted down to −12 eV, or −17 for Gd 5d, Se 4p and Cl 3p. A shell may have gaps between its marks, so its centre is a mean and needn't be a level. Weight in a distant band can pull a mark far out, and the centre too.", "The shares of the highest filled and the lowest empty state are means over any states that are degenerate with them. Those within 0.3 eV can differ, since a flatter band nearby can outweigh that state.", "The rest of the states lies in shells that aren't named, such as most elements' outer s, or in no orbital, as between the atoms. Most metals' empty p shells aren't projected on, so their neighbours' counts and shares take in part of that weight.", "The d shell of Gd is wide enough to take in part of the neighbours' states, so its weight in the filled states can be too high.", "These states are calculated without spin–orbit coupling, which would split Gd 4f and Se 4p.", "The remaining notes are on the crystal's structure and ground state.", "The gap in r²SCAN+rVV10 is typically 20 to 30% too narrow, by our tests.", "r²SCAN+rVV10 can choose the wrong magnetic order, or give one to a crystal that really has none."], "caution": "The crystal's structure or ground state is in some doubt; see the notes after the results.", "structure": {"origin_choice": 2, "cell": {"a": 4.112, "b": 5.642, "c": 7.548}, "sites": [["Gd", "2a", 0.25, 0.25, 0.1623], ["Se", "2b", 0.25, 0.75, 0.1079], ["Cl", "2b", 0.25, 0.75, 0.607]], "relaxed_in": "r²SCAN+rVV10", "starting_structure": "a calculated one, made by putting other elements into a structure from the Materials Project or the Crystallography Open Database and relaxing it with the learned potential PET-OMat"}, "values": {"filled_shells": {"Gd 5d": {"electrons_per_atom": 1.7, "centre_eV": null, "lower_mark_eV": null, "upper_mark_eV": -0.9}, "Gd 4f": {"electrons_per_atom": 7.1, "centre_eV": -4.33, "lower_mark_eV": -4.4, "upper_mark_eV": -4.2}, "Se 4p": {"electrons_per_atom": 4.7, "centre_eV": -1.39, "lower_mark_eV": -2.9, "upper_mark_eV": -0.5}, "Cl 3p": {"electrons_per_atom": 5.4, "centre_eV": -2.93, "lower_mark_eV": -3.6, "upper_mark_eV": -1.8}}, "shares_within_0.3_eV_of_the_valence_band_top_percent": {"Se 4p": 82, "Gd 5d": 6, "Cl 3p": 5, "Gd 4f": 4, "the rest": 2}, "shares_within_0.3_eV_of_the_conduction_band_bottom_percent": {"Gd 4f": 93, "Gd 5d": 5, "the rest": 1}, "shares_of_the_highest_filled_state_percent": {"Se 4p": 81, "Gd 5d": 7, "Cl 3p": 6, "Gd 4f": 5, "the rest": 1}, "shares_of_the_lowest_empty_state_percent": {"Gd 4f": 59, "Gd 5d": 33, "Se 4p": 3, "Cl 3p": 2, "the rest": 3}}, "ground_state": {"method": "r²SCAN+rVV10", "program": "our DFT code", "energy_above_hull_meV_per_atom": 40, "magnetic_order": "antiferromagnetic"}, "notes_on_the_results": {"notes": ["Part of Gd 5d lies far down, among the s bands, which pull its lower mark down to −12.3 eV, and can pull its centre too, which comes out at −3.26 eV, so neither is given as a value.", "The remaining notes are on the crystal's structure and ground state.", "Another structure of this formula, one built by analogy with a form of LaSeCl, in space group Pnma, lies 19 meV per atom below the crystal."]}, "run_times": {"this_property": ["Our DFT code, r²SCAN+rVV10 single point with density of states (12 atoms, 4×4×4 k-mesh, 648-point k-mesh for the density of states, spin-polarised): 87 s on 16 vCPUs (Intel Xeon)."]}}